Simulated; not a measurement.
{"formula": "Co3Ir", "space_group": "Cmmm", "property": "magnetic ground state among collinear orders", "method": {"name": "r²SCAN", "program": "dft", "known_error": "On metals of V to Ni other than oxides and halides in our tests, it told rightly whether a magnet has a net moment or is an antiferromagnet in 82 of 96, made strong magnets' net moments 14% too large on average, and gave moments to 13 of 22 that have no magnetic order. Its competing phases and elements may have used any of our builds. Put on one zero, their energies agreed within 0.13 meV per atom in nine of ten, but about one magnetic run in fifty ended in another state."}, "notes": ["The moments are spins alone, and a site's is that within a sphere whose radius is about 0.4 of its atom's shortest bond.", "A label such as Co1 counts that element's sites, in the structure's order.", "The values with spin–orbit coupling rest on a further run, with no atom moved and the spins started along c. All the others leave it out.", "Moments that are too large can reverse the polarisation's sign, as they do in iron.", "r²SCAN puts the magnetic metals Cr, Fe and Co too low in energy beside many of their compounds, so one that has been made can seem unstable, most of all where that element is among its competing phases.", "In our tests r²SCAN made most magnetic metals' net moments too large, a few by over half. A weak moment can be several times too large, and even a large one may not be real.", "The magnetic orders were compared without spin–orbit coupling, which is strong on Ir, and can change which is lowest."], "caution": "Some of these results are doubtful; see the notes after them.", "structure": {"cell": {"a": 5.147, "b": 7.13, "c": 2.63}, "sites": [["Co", "2a", 0, 0, 0], ["Co", "4f", 0.25, 0.25, 0.5], ["Ir", "2b", 0.5, 0, 0]], "relaxed_in": "r²SCAN", "starting_structure": "a calculated one from the Alexandria database"}, "values": {"magnetic_order": "ferromagnetic", "kind_of_order_is_decided_in_this_method": true, "net_moment_μB_per_formula_unit": 6.64, "magnetisation_T": 1.6, "site_moments_μB": {"Co1": 2.09, "Co2": 2.05, "Ir": 0.74}, "spin_polarisation_at_fermi_level_percent": -49, "with_spin_orbit": {"sizes_of_spin_moments_μB": {"Co": 2.05, "Ir": 0.7}, "net_spin_moment_μB_per_formula_unit": 6.56}, "without_it_on_the_same_k_points": {"sizes_of_spin_moments_μB": {"Co": 2.06, "Ir": 0.74}, "net_spin_moment_μB_per_formula_unit": 6.63}, "list_of_orders": [{"order": "parallel spins", "energy_meV_per_magnetic_atom": 0}, {"order": "spins opposed in half of the Co1–Co2 pairs at 2.56 Å (0.1 μB on Ir)", "energy_meV_per_magnetic_atom": 169}, {"order": "spins opposed in half of the Co1–Co2 pairs at 2.56 Å, half of the Co2–Ir pairs at 2.56 Å and all of the Co1–Ir pairs at 3.57 Å (0.2 μB on Ir)", "energy_meV_per_magnetic_atom": 187}, {"order": "spins opposed in all of the Co1–Co2 pairs at 2.56 Å (no moment on Ir)", "energy_meV_per_magnetic_atom": 287}]}, "ground_state": {"method": "r²SCAN", "program": "dft", "energy_above_hull_meV_per_atom": 39}, "notes_on_the_results": {"notes": ["By their coarse meshes of k-points, the list's energies can be several meV off.", "The polarisation is averaged over about 0.1 eV, and is negative since it favours the minority spin.", "Another structure of this formula, one built by analogy with a form of Mn₃Ir, in space group P6_3/mmc, lies 23 meV per atom below the crystal.", "This is the lowest state found from 18 collinear starts. The list's distances and energies, per Co, are from rougher runs with fewer k-points, on the structure relaxed from parallel spins. With the two compared states relaxed and with the full k-points, the best other state lies 139 meV per Co higher. The list leaves out further states, from +194 up."]}}